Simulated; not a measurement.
{"formula": "C17H19IN2O", "space_group": "P-1", "property": "electric field gradients and quadrupole couplings", "method": {"name": "r²SCAN+rVV10", "program": "dft", "known_error": "In our tests on 74 crystals, 83 quadrupole couplings of various elements lay typically 10% from the measured ones, and within 25% four times in five, though small ones can be far off."}, "notes": ["The gradients are for atoms at rest. Vzz is the tensor's principal value of largest size. A coupling is the size of eQVzz/h, for the isotope's tabulated quadrupole moment Q (Stone, IAEA, INDC(NDS)-0833, 2021). A site's number counts its element's sites in the structure's order.", "Spin–orbit coupling is left out, which can move the gradients at and beside I. In our tests it moved some heavy elements' by next to nothing, and Bi's in Bi₂Se₃ by over half.", "Our tests had no ²H, and no ¹⁴N in a molecule. Where water or a CH₃, NH₃ or NH₄ group turns, a measured coupling is an average, and can be far smaller.", "The remaining notes are on the crystal's structure and ground state.", "In a crystal of molecules, the gap in r²SCAN+rVV10 was typically 35 to 45% narrower than by G₀W₀ in our tests."], "caution": "Some of these results are doubtful; see the notes after them.", "structure": {"cell": {"a": 9.411, "b": 9.546, "c": 10.085, "alpha": 70.12, "beta": 68.41, "gamma": 67.83}, "sites": [["C", "2i", 0.0406, 0.3214, 0.4271], ["C", "2i", 0.0454, 0.1232, 0.2718], ["C", "2i", 0.059, 0.0087, 0.209], ["C", "2i", 0.075, 0.7098, 0.1378], ["C", "2i", 0.0701, 0.1638, 0.8247], ["C", "2i", 0.0701, 0.0476, 0.7577], ["C", "2i", 0.0832, 0.6275, 0.0419], ["C", "2i", 0.0956, 0.8153, 0.6263], ["C", "2i", 0.1999, 0.6549, 0.2041], ["C", "2i", 0.2107, -0.0108, 0.6553], ["C", "2i", 0.2056, 0.4956, 0.0156], ["C", "2i", 0.222, 0.8797, 0.5886], ["C", "2i", 0.2285, 0.5526, 0.5872], ["C", "2i", 0.3211, 0.5199, 0.1827], ["C", "2i", 0.3248, 0.4334, 0.0912], ["C", "2i", 0.4489, 0.7729, 0.8375], ["C", "2i", 0.4451, 0.2163, 0.9737], ["H", "2i", 0.0178, 0.3779, 0.5135], ["H", "2i", -0.0097, 0.671, 0.9869], ["H", "2i", 0.0855, 0.3956, 0.3213], ["H", "2i", 0.1312, 0.2103, 0.4443], ["H", "2i", 0.1451, 0.1697, 0.239], ["H", "2i", 0.1685, 0.9687, 0.1276], ["H", "2i", 0.1984, 0.7147, 0.2791], ["H", "2i", 0.1809, 0.4744, 0.6895], ["H", "2i", 0.2081, 0.4371, 0.9394], ["H", "2i", 0.2633, 0.4971, 0.4969], ["H", "2i", 0.309, 0.037, 0.6248], ["H", "2i", 0.3344, 0.5671, 0.5944], ["H", "2i", 0.3368, 0.1837, -0.0018], ["H", "2i", 0.3789, 0.8885, 0.8552], ["H", "2i", 0.3676, 0.7027, 0.8694], ["H", "2i", 0.4129, 0.4787, 0.2387], ["H", "2i", 0.4541, 0.8882, 0.025], ["H", "2i", 0.4643, 0.2904, 0.8625], ["H", "2i", 0.4909, 0.2158, 0.2799], ["O", "2i", 0.1963, 0.1557, 0.8437], ["N", "2i", 0.1073, 0.7022, 0.562], ["N", "2i", 0.4352, 0.2945, 0.0786], ["I", "2i", 0.4275, 0.833, 0.4122]], "relaxed_in": "r²SCAN+rVV10", "starting_structure": "a measured one from the Crystallography Open Database"}, "values": {"sites": {"C1": {"Vzz_1e21_V_per_m2": 2.73, "asymmetry": 0.09}, "C2": {"Vzz_1e21_V_per_m2": 2.1, "asymmetry": 0.35}, "C3": {"Vzz_1e21_V_per_m2": 3.2, "asymmetry": 0.07}, "C4": {"Vzz_1e21_V_per_m2": 1.53, "asymmetry": 0.45}, "C5": {"Vzz_1e21_V_per_m2": 4.29, "asymmetry": 0.22}, "C6": {"Vzz_1e21_V_per_m2": 1.92, "asymmetry": 0.37}, "C7": {"Vzz_1e21_V_per_m2": 3.62, "asymmetry": 0.07}, "C8": {"Vzz_1e21_V_per_m2": -2.15, "asymmetry": 0.95}, "C9": {"Vzz_1e21_V_per_m2": 3.42, "asymmetry": 0.09}, "C10": {"Vzz_1e21_V_per_m2": 2.99, "asymmetry": 0.17}, "C11": {"Vzz_1e21_V_per_m2": 1.87, "asymmetry": 0.51}, "C12": {"Vzz_1e21_V_per_m2": -2.75, "asymmetry": 0.96}, "C13": {"Vzz_1e21_V_per_m2": 2.96, "asymmetry": 0.08}, "C14": {"Vzz_1e21_V_per_m2": 1.57, "asymmetry": 0.54}, "C15": {"Vzz_1e21_V_per_m2": -2.67, "asymmetry": 0.91}, "C16": {"Vzz_1e21_V_per_m2": 3.16, "asymmetry": 0.21}, "C17": {"Vzz_1e21_V_per_m2": 2.96, "asymmetry": 0.11}, "H1": {"Vzz_1e21_V_per_m2": 2.75, "asymmetry": 0.06, "isotope": "2H", "quadrupole_coupling_size_MHz": 0.19, "highest_NQR_line_MHz": 0.145}, "H2": {"Vzz_1e21_V_per_m2": 2.88, "asymmetry": 0.04, "isotope": "2H", "quadrupole_coupling_size_MHz": 0.199, "highest_NQR_line_MHz": 0.151}, "H3": {"Vzz_1e21_V_per_m2": 2.66, "asymmetry": 0.06, "isotope": "2H", "quadrupole_coupling_size_MHz": 0.184, "highest_NQR_line_MHz": 0.141}, "H4": {"Vzz_1e21_V_per_m2": 2.79, "asymmetry": 0.06, "isotope": "2H", "quadrupole_coupling_size_MHz": 0.193, "highest_NQR_line_MHz": 0.147}, "H5": {"Vzz_1e21_V_per_m2": 2.88, "asymmetry": 0.09, "isotope": "2H", "quadrupole_coupling_size_MHz": 0.199, "highest_NQR_line_MHz": 0.154}, "H6": {"Vzz_1e21_V_per_m2": 2.88, "asymmetry": 0.06, "isotope": "2H", "quadrupole_coupling_size_MHz": 0.199, "highest_NQR_line_MHz": 0.153}, "H7": {"Vzz_1e21_V_per_m2": 2.76, "asymmetry": 0.06, "isotope": "2H", "quadrupole_coupling_size_MHz": 0.191, "highest_NQR_line_MHz": 0.146}, "H8": {"Vzz_1e21_V_per_m2": 2.59, "asymmetry": 0.06, "isotope": "2H", "quadrupole_coupling_size_MHz": 0.179, "highest_NQR_line_MHz": 0.137}, "H9": {"Vzz_1e21_V_per_m2": 2.89, "asymmetry": 0.09, "isotope": "2H", "quadrupole_coupling_size_MHz": 0.2, "highest_NQR_line_MHz": 0.154}, "H10": {"Vzz_1e21_V_per_m2": 2.74, "asymmetry": 0.06, "isotope": "2H", "quadrupole_coupling_size_MHz": 0.19, "highest_NQR_line_MHz": 0.145}, "H11": {"Vzz_1e21_V_per_m2": 2.81, "asymmetry": 0.06, "isotope": "2H", "quadrupole_coupling_size_MHz": 0.194, "highest_NQR_line_MHz": 0.148}, "H12": {"Vzz_1e21_V_per_m2": 2.81, "asymmetry": 0.08, "isotope": "2H", "quadrupole_coupling_size_MHz": 0.194, "highest_NQR_line_MHz": 0.149}, "H13": {"Vzz_1e21_V_per_m2": 2.66, "asymmetry": 0.06, "isotope": "2H", "quadrupole_coupling_size_MHz": 0.184, "highest_NQR_line_MHz": 0.141}, "H14": {"Vzz_1e21_V_per_m2": 2.68, "asymmetry": 0.1, "isotope": "2H", "quadrupole_coupling_size_MHz": 0.185, "highest_NQR_line_MHz": 0.143}, "H15": {"Vzz_1e21_V_per_m2": 2.66, "asymmetry": 0.06, "isotope": "2H", "quadrupole_coupling_size_MHz": 0.184, "highest_NQR_line_MHz": 0.141}, "H16": {"Vzz_1e21_V_per_m2": 2.92, "asymmetry": 0.09, "isotope": "2H", "quadrupole_coupling_size_MHz": 0.202, "highest_NQR_line_MHz": 0.156}, "H17": {"Vzz_1e21_V_per_m2": 2.82, "asymmetry": 0.08, "isotope": "2H", "quadrupole_coupling_size_MHz": 0.195, "highest_NQR_line_MHz": 0.15}, "H18": {"Vzz_1e21_V_per_m2": 2.7, "asymmetry": 0.07, "isotope": "2H", "quadrupole_coupling_size_MHz": 0.187, "highest_NQR_line_MHz": 0.143}, "H19": {"Vzz_1e21_V_per_m2": 2.69, "asymmetry": 0.07, "isotope": "2H", "quadrupole_coupling_size_MHz": 0.186, "highest_NQR_line_MHz": 0.143}, "O": {"Vzz_1e21_V_per_m2": -16.9, "asymmetry": 0.04, "isotope": "17O", "quadrupole_coupling_size_MHz": 10.4, "highest_NQR_line_MHz": 3.13}, "N1": {"Vzz_1e21_V_per_m2": -11.1, "asymmetry": 0.06, "isotope": "14N", "quadrupole_coupling_size_MHz": 5.51, "highest_NQR_line_MHz": 4.21}, "N2": {"Vzz_1e21_V_per_m2": -9.85, "asymmetry": 0.05, "isotope": "14N", "quadrupole_coupling_size_MHz": 4.87, "highest_NQR_line_MHz": 3.72}, "I": {"Vzz_1e21_V_per_m2": 108, "asymmetry": 0.11, "Vzz_axis": "towards a neighbouring C", "isotope": "127I", "quadrupole_coupling_size_MHz": 1803, "highest_NQR_line_MHz": 540}}}, "ground_state": {"method": "r²SCAN+rVV10", "program": "dft", "energy_above_hull_meV_per_atom": 206, "magnetic_order": "none"}, "notes_on_the_results": {"notes": ["By Löwdin's projections, I's p orbital along the axis of Vzz holds 1.11 electrons, and the two across it 1.94 each on average. These counts move charge from anions to cations, so they compare only between sites with like neighbours, and to about 0.03 electron. In our tests such counts followed large changes of a gradient, but not always those of about 10%.", "Where the asymmetry is near 1, Vzz's sign and axis say little."]}, "run_times": {"this_property": ["r²SCAN+rVV10 single point with electric field gradients (80 atoms, 60 k-points): 34 s on 16 vCPUs (Intel Xeon).", "r²SCAN+rVV10 single point (80 atoms, 60 k-points): 41 s on 16 vCPUs (AMD EPYC).", "Together these used 20 vCPU-minutes."]}}